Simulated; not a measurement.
{"title": "A matched pair for the selective deposition of Al₂O₃: Al(iBu)₃, with BuSH as the inhibitor, on Mo(110) and on SiO₂", "precursor": "Al(iBu)₃ [triisobutylaluminium]", "inhibitor": "BuSH [butanethiol]", "co-reactant": "H₂O [water]", "series": ["Selective deposition: Al(iBu)₃ [triisobutylaluminium], after BuSH [butanethiol], on two surfaces. The first is each member in turn, and the second is amorphous SiO₂ with 4.1 OH per nm²", "Selective deposition: each precursor, after BuSH [butanethiol], on two surfaces. The first is bare Mo(110), and the second is amorphous SiO₂ with 4.1 OH per nm²"], "method": "Plane-wave PAW DFT, on periodic slabs. Learned potentials quenched any glass and proposed the poses and paths, and r²SCAN+rVV10 refined the lowest, so it gives the structures, bond lengths and charges. The other functionals' energies are single points on those structures, with hybrids only where the slab has a gap. A lower pose or path may exist, and only a few sorts of first reaction were searched. On a layer those were up to three sorts at what is left of the surface, and one attack on the inhibitor.", "known_errors": "Such calculations failed our test of whether they predict a measured selectivity. A kinetic rule, which we fixed beforehand, turned their energies into a call of growth on one surface, on the other, or with no selectivity. It was right for 22 of 50 published cases (44%), where always saying “no selectivity” is right for 25. Of the 25 selective cases it got 6 and had 3 backwards, and it called 9 of the other 25 selective. Where all the functionals agreed it was right for 19 of 38. On 24 further cases it got 11, as does that same guess. This tests the slabs, the energies and that rule together, and says nothing of any one energy's accuracy. The simpler comparisons of rates that are given here weren't tested themselves, and neither they nor the methods' agreement should be read as a forecast of whether or where a film grows. Each surface is one small, ideal patch, which is taken to stay as it is. A rate is that of the most reactive site that was found, however scarce, so a face with few such sites can seem as reactive as one with many. Steps, grain boundaries, dirt, later reactions, the precursor's decomposition in the gas and the growth of nuclei are left out, so a ratio of first steps' rates isn't a film's selectivity. This method's transition states missed our check against measurements: r²SCAN+rVV10 put 18 of 19, mostly of small molecules on silicon and metals, lower against the gas than experiments do, and was off by 0.38 eV on average (76% of their mean size, or 3.7 decades in a rate at 250 °C), and rev-vdW-DF2 by 0.30 eV (59%). A second check judged r²SCAN+rVV10's mean errors by pass marks that we fixed beforehand. Its measurements are mostly of small molecules, and its desorptions mostly of weakly bound ones, near 200 K. The 55 free-energy barriers to desorption from metals were 22% off, mostly too high, which passes, but is no better than guessing one value for all (rev-vdW-DF2 was 30% off, mostly too low, and misses). Without Au and Ag r²SCAN+rVV10's error is 32%, which would miss. The 31 on bare oxides and graphite were 18% off, which passes (rev-vdW-DF2 was 29% off, and misses). The 20 prefactors of desorption were 1.5 decades off, mostly too high, which only just passes, but is no better than guessing one value for all. The 16 free-energy barriers to a first reaction on metals were 26% off, mostly too low, which misses (rev-vdW-DF2 was 26% off, mostly too low, and misses). The 14 free-energy barriers to a layer's decomposition on metals were 51% off, mostly too high, which misses, and is no better than guessing one value for all (rev-vdW-DF2 was 50% off, and misses). The worst was four times too high, in a perfect layer that left its fragments no free site, and 3 more layers gave no value. The 10 chances that a precursor reacts at a collision were 4.2 decades off, too high in 8, which misses, and is no better than guessing one value for all (rev-vdW-DF2 was 4.0 decades off, too high in 8, and misses). About half of those references are our estimates from the dose that saturates a face, whereas the calculation is for its best site. The 12 chances that H₂ or CH₄ reacts at a collision with a metal were 1.6 decades off, too high in 12, which passes (rev-vdW-DF2 was 1.0 decades off, too high in 10, and passes). The 43 full layers' densities were 27% off, which misses. On metals the outcome was right for 42 of 43 molecules that react on heating, and 18 of 27 that leave whole, which misses. Another 5 of its slowest cases hadn't ended. No rate was checked for a precursor of Mo, Ru or Hf, on a native oxide, or for any precursor on a layer. The SiO₂ slab isn't in its lowest form. The values here count from the slab as it was prepared, unless they say otherwise.", "definitions": "Energies are electronic ones, in eV, with no zero-point term. A binding energy, a top and a reaction energy count from the surface and the molecule apart, and are negative where they lie lower. A reaction's top is its highest saddle, or what stands in for one, and its products may lie higher still. Its barrier is that top above the whole molecule's bound state, as it's given. No barrier was searched between that state and the gas or a path's start, so the desorption barrier is taken as the binding's size. A reaction's values are those of the site where its path was followed, and its product may lie lower at another. A table of the fastest reaction's rates takes each method's own fastest at each temperature. But on a layer each reaction's way in from the gas was followed too, and gives the top where it's the harder step. A layer's loss counts from the intact layer, with any co-reactant apart. It's that of one of the better-held molecules, so a weaker one may go sooner, and the last ones later. A method that has no value for it is given r²SCAN+rVV10's in the fates. Those and the uptakes are a freshly dosed layer's, before any co-reactant. A star marks what is bound to the surface, and ·H a molecule or ligand that has taken up a hydrogen.", "rates": {"about": "Rates are by transition-state theory, from each named method's energies on r²SCAN+rVV10's structures, with a value for each temperature. The spread is the range of the methods' logarithms. rev-vdW-DF2 and optB88-vdW are close kin, so their agreement shows little. Gases are ideal, with their translation, rigid rotation, symmetry number and spin. Calculated vibrations are r²SCAN+rVV10's harmonic ones, of the whole molecule and of the surface's light atoms that it engages. A small imaginary one counts as real, and any under 50 cm⁻¹ is raised to that. Estimated vibrations come from a rule of ours, which turns a gas's rigid motions into soft vibrations and is fitted to calculated ones, so their prefactors are only typical ones. On 919 calculated states, most of them outside that fit, it misses the free energy's thermal part by 12% on average (about 13-fold in a rate at 280 °C), and by far more with bulky ligands, so it's shifted to match a like calculated state where there is one. For a bulky precursor that is bonded or reacting on an insulator's layer, that shift instead comes from fits of ours to how tightly its structure is held, made on about 4,000 calculated states. With each face left out in turn, they miss those states' thermal part by 5% on average (about threefold in a rate at 250 °C). They're less sure in the most crowded states, and at a top that is no saddle. On a conductor's layer the same fits are used, and are less sure, since they were made on insulators. They're corrected there by half of their mean miss on the clean face, for that precursor or else for others. Every site is taken to cover 0.2 nm², to match the calculated one, to ignore its neighbours and to trap each molecule that strikes it while it's empty. Desorption follows from that by detailed balance. “At once” marks a constant over kT/h, about 10¹³ s⁻¹, where this theory fails and no spread is given. A reaction's rate is how fast an unreacted site is converted for good, if that were its only reaction. A product can fall back until its by-product leaves, or until a further step uses it up, which is assumed to take a second. Only the time that a site spends unreacted is counted, so a rate can exceed that step's. A layer's group that leaves as a molecule counts as lost only once it's in the gas. An H atom that splits off an arriving molecule on a metal is assumed not to return. The rate includes the wait for a molecule, so it can't exceed the collisions, and methods that all reach that limit may still differ on the barrier. Tunnelling, other conformers and a weakly bound molecule's free gliding are left out, so the spread isn't the whole error. These are single steps on an ideal face, and not rates of growth.", "celsius": [150, 250, 350], "pressures_Pa": {"precursor": 10, "inhibitor": 100, "co-reactant": 100}}, "surfaces": {"Mo(110)": {"is": "bare Mo(110)", "work_function_eV": {"r²SCAN+rVV10": 4.75}}, "SiO₂": {"is": "amorphous SiO₂ with 4.1 OH per nm²", "note": "This is one patch of 1.5 nm² of one glass, whose sites differ from each other and from other patches'. It has strained small rings, and hollows about 5 Å deep.", "slab's_band_edges_from_the_vacuum_eV": {"r²SCAN+rVV10": {"highest_filled": -8.15, "lowest_empty": -1.93}, "HSE06-D3(BJ)": {"highest_filled": -9.09, "lowest_empty": -1.75}}}}, "precursor_on_the_clean_surfaces": {"Mo(110)": {"cell": "1.54 nm², 88 atoms before the gas, 3×3 k-points and 510 eV", "whole_molecule": {"held_by": "3 bonds between its Al and the face's Mo and 3 bonds between its C and the face's Mo", "shortest_distances_Å": {"its Al to the face's Mo": 2.7, "its C to the face's Mo": 2.59}, "its_most_stretched_bond": "C–H, by 4%", "binding_energy_eV": {"r²SCAN+rVV10": -3.04, "rev-vdW-DF2": -2.59, "optB88-vdW": -2.58, "spread": "0.46 eV (15%)"}, "vibrations": "calculated", "desorption": {"log10_prefactor_per_second_at_250_C": 20.8, "log10_rate_constant_per_second": {"r²SCAN+rVV10": [-16.1, -9.0, -4.3], "rev-vdW-DF2": [-10.7, -4.7, -0.6], "optB88-vdW": [-10.6, -4.6, -0.5], "spread": [5.5, 4.4, 3.8]}}}, "fastest_reaction_by_r²SCAN+rVV10_at_250_C": {"equation": "Al(iBu)₃ → C₁₂H₂₆Al* + H*, by C–H scission", "doubts": ["Some of these results are doubtful; see the notes after them."], "sort": "scission of one of its C–H bonds", "lengths_at_its_top_Å": {"C–H, parting": 1.68}, "vibrations": "calculated and estimated", "log10_prefactor_per_second_at_250_C": 13.2, "notes_on_the_results": {"doubts": ["Another proposed path, which might be lower, came to nothing in DFT.", "Its reaction energy is that of a lower form of the product, to which no way was calculated."]}}, "other_reactions": [{"equation": "Al(iBu)₃ → Al(iBu)₂* + iBu*"}]}, "SiO₂": {"cell": "1.45 nm², 101 atoms before the gas, 1×1 k-points and 540 eV", "whole_molecule": {"held_by": "1 bond between its Al and the face's O", "shortest_distances_Å": {"its Al to the face's O": 1.99}, "bader_charge_of_the_bound_molecule_e": 0.05, "binding_energy_eV": {"r²SCAN+rVV10": -1.5, "rev-vdW-DF2": -1.31, "optB88-vdW": -1.67, "HSE06-D3(BJ)": -1.55, "ωB97M-V": -1.51, "spread": "0.36 eV (24%)"}, "vibrations": "calculated", "desorption": {"log10_prefactor_per_second_at_250_C": 19.5, "log10_rate_constant_per_second": {"r²SCAN+rVV10": [2.7, 5.9, 8.1], "rev-vdW-DF2": [4.9, 7.7, 9.6], "optB88-vdW": [0.6, 4.2, 6.7], "HSE06-D3(BJ)": [2.0, 5.4, 7.6], "ωB97M-V": [2.5, 5.8, 7.9], "spread": [4.3, 3.5, 2.9]}}}, "fastest_reaction_by_r²SCAN+rVV10_at_250_C": {"equation": "O–H* + Al(iBu)₃ → O–Al(iBu)₂* + isobutane", "sort": "exchange of its iBu with the face's O–H", "lengths_at_its_top_Å": {"O–H, parting": 1.12, "Al–C, parting": 2.11, "H–C, forming": 1.51, "Al–O, forming": 1.93}, "reaction_energy_with_the_by_product_in_the_gas_eV": {"r²SCAN+rVV10": -2.65, "rev-vdW-DF2": -2.52, "optB88-vdW": -2.78, "HSE06-D3(BJ)": -2.7, "ωB97M-V": -2.64, "spread": "0.26 eV (10%)"}, "the_same_with_the_product_settled_to_a_lower_form_which_the_rates_do_not_use_eV": {"r²SCAN+rVV10": -2.78, "rev-vdW-DF2": -2.63, "optB88-vdW": -2.92, "HSE06-D3(BJ)": -2.82, "ωB97M-V": -2.76, "spread": "0.29 eV (10%)"}, "desorption_barrier_of_the_by_product_eV": {"r²SCAN+rVV10": 0.32, "rev-vdW-DF2": 0.31, "optB88-vdW": 0.43, "HSE06-D3(BJ)": 0.36, "ωB97M-V": 0.34, "spread": "0.12 eV (38%)"}, "vibrations": "calculated", "log10_prefactor_per_second_at_250_C": 11.7}, "other_reactions": [{"equation": "Al(iBu)₃ → AlC₈H₁₈* + C₄H₉*", "doubts": ["Some of these results are doubtful; see the notes after them."], "notes_on_the_results": {"doubts": ["Its reaction energy is that of a lower form of the product, to which no way was calculated."]}}]}}, "inhibitor_on_the_clean_surfaces": {"Mo(110)": {"cell": "1.12 nm², 64 atoms before the gas, 3×3 k-points and 510 eV", "whole_molecule": {"held_by": "2 bonds between its S and the face's Mo", "shortest_distances_Å": {"its S to the face's Mo": 2.42}, "bader_charge_of_the_bound_molecule_e": -0.24, "binding_energy_eV": {"r²SCAN+rVV10": -2.05, "rev-vdW-DF2": -1.85, "optB88-vdW": -1.84, "spread": "0.21 eV (10%)"}, "vibrations": "calculated", "desorption": {"log10_prefactor_per_second_at_250_C": 18.1, "log10_rate_constant_per_second": {"r²SCAN+rVV10": [-5.5, -0.9, 2.1], "rev-vdW-DF2": [-3.1, 1.0, 3.7], "optB88-vdW": [-2.9, 1.1, 3.8], "spread": [2.6, 2.0, 1.7]}}}, "fastest_reaction_by_r²SCAN+rVV10_at_250_C": {"equation": "BuSH → SBu* + H*, by S–H scission", "sort": "scission of its S–H bond", "lengths_at_its_top_Å": {"S–H, parting": 1.41}, "bader_charge_of_the_gas's_atoms_at_its_end_e": -1.1, "vibrations": "calculated", "log10_prefactor_per_second_at_250_C": 12.3}, "other_reactions": [{"equation": "BuSH → C₄H₉S* + H*"}, {"equation": "BuSH → C₄H₉S* + H*, by C–H scission"}]}, "SiO₂": {"cell": "1.45 nm², 101 atoms before the gas, 1×1 k-points and 540 eV", "whole_molecule": {"held_by": "2 hydrogen bonds between its S and the face's H", "shortest_distances_Å": {"its S to the face's H": 2.17}, "bader_charge_of_the_bound_molecule_e": 0.09, "binding_energy_eV": {"r²SCAN+rVV10": -0.94, "rev-vdW-DF2": -0.9, "optB88-vdW": -1.14, "HSE06-D3(BJ)": -1.03, "ωB97M-V": -0.94, "spread": "0.24 eV (26%)"}, "vibrations": "calculated", "desorption": {"log10_prefactor_per_second_at_250_C": 17.4, "log10_rate_constant_per_second": {"r²SCAN+rVV10": [7.6, 9.5, 10.8], "rev-vdW-DF2": [8.1, 9.9, 11.1], "optB88-vdW": [5.2, 7.5, 9.1], "HSE06-D3(BJ)": [6.5, 8.6, 10.0], "ωB97M-V": [7.6, 9.5, 10.8], "spread": [2.9, 2.4, 2.0]}}}, "fastest_reaction_by_r²SCAN+rVV10_at_250_C": {"equation": "OH* + BuSH → SBu* + H₂O", "sort": "condensation of its S–H with the face's O–H group", "lengths_at_its_top_Å": {"S–H, parting": 1.68, "Si–O, parting": 1.74, "H–O, forming": 1.16, "Si–S, forming": 2.47}, "desorption_barrier_of_the_by_product_eV": {"r²SCAN+rVV10": 0.2, "rev-vdW-DF2": 0.06, "optB88-vdW": 0.13, "HSE06-D3(BJ)": 0.06, "ωB97M-V": 0.17, "spread": "0.14 eV (70%)"}, "vibrations": "calculated", "log10_prefactor_per_second_at_250_C": 11.9}, "other_reactions": [{"equation": "BuSH → SBu* + H*, by S–H scission, opening one of the face's Si–O bonds", "notes_on_the_results": {"doubts": ["At 250 °C its product mostly falls back.", "A path with a saddle 0.12 eV lower was passed over, for its poorer product or its other stages."]}}]}}, "inhibitor_layers": {"Mo(110)": {"form": "a layer of C₄H₉S from BuSH, held by S–Mo bonds (BuSH → C₄H₉S* + ½ H₂)", "molecules_in_the_cell": 9, "molecules_per_nm2": 5.9, "height_Å": 7.8, "bonds_to_the_face": {"S–Mo": {"for_each_molecule": 3.0, "mean_Å": 2.52}}, "share_of_the_face_hidden_from_above": 1.0, "widest_opening_from_above_Å": 0.0, "widest_opening_with_one_missing_Å": 0.5, "energy_of_adding_the_first_eV": {"r²SCAN+rVV10": -3.02, "rev-vdW-DF2": -2.81, "optB88-vdW": -2.8, "spread": "0.22 eV (7%)"}, "loss_by_heat": {"equation": "C₄H₉S* → C₄H₉* + S*", "doubts": ["Some of these results are doubtful; see the notes after them."], "reaction_energy_eV": {"r²SCAN+rVV10": -0.21, "rev-vdW-DF2": -0.24, "optB88-vdW": -0.14, "spread": "0.10 eV (48%)"}, "vibrations": "calculated and estimated", "notes_on_the_results": {"doubts": ["By r²SCAN+rVV10 at 250 °C its product mostly falls back, so its rate of crossing is an upper limit on its decomposing by this path.", "In C₄H₉S* → C₄H₉* + S* nothing was followed to the gas. Its products were reached by no joined path, and may still lie far above their lowest places. So the molecule may decompose nearly as fast as it crosses that top.", "Its reaction energy is that of a lower form of the product, to which no way was calculated.", "The layer is crowded, in that its weakest molecule gains 0.7 eV less than a lone one in r²SCAN+rVV10. Any one molecule's loss can relieve that, so a fast loss may only thin the layer."]}}, "loss_by_H₂O": {"equation": "C₄H₉S* + H₂O → BuSH + OH*", "doubts": ["Some of these results are doubtful; see the notes after them."], "note": "In r²SCAN+rVV10 its top is crossed far faster than this, and the rate is set by the escape of what leaves.", "reaction_energy_with_the_by_product_adsorbed_eV": {"r²SCAN+rVV10": 0.27, "rev-vdW-DF2": 0.34, "optB88-vdW": 0.27, "spread": "0.07 eV (26%)"}, "reaction_energy_with_the_by_product_in_the_gas_eV": {"r²SCAN+rVV10": 1.65, "rev-vdW-DF2": 1.54, "optB88-vdW": 1.65, "spread": "0.11 eV (7%)"}, "vibrations": "calculated", "log10_rate_per_molecule_per_second": {"r²SCAN+rVV10": [-10.8, -7.2, -4.8], "rev-vdW-DF2": [-9.4, -6.1, -3.9], "optB88-vdW": [-10.8, -7.2, -4.8], "spread": [1.4, 1.1, 0.9]}, "notes_on_the_results": {"doubts": ["A stretch of its way has no located saddle, and a higher one may lie there.", "This is of H₂O's binding. No bound state of the whole molecule was found.", "The layer is crowded, in that its weakest molecule gains 0.7 eV less than a lone one in r²SCAN+rVV10. Any one molecule's loss can relieve that, so a fast loss may only thin the layer."]}}}, "SiO₂": {"form": "a layer of C₄H₉S from BuSH, held by S–Si bonds, in place of some of the face's OH (BuSH + OH* → C₄H₉S* + H₂O)", "molecules_in_the_cell": 5, "molecules_per_nm2": 3.4, "height_Å": 3.5, "bonds_to_the_face": {"S–Si": {"for_each_molecule": 1.0, "mean_Å": 2.11}}, "share_of_the_face_hidden_from_above": 0.94, "widest_opening_from_above_Å": 1.6, "widest_opening_with_one_missing_Å": 2.4, "face's_protons_left_in_the_cell": {"O–H": 1}, "energy_of_adding_the_first_eV": {"r²SCAN+rVV10": 0.24, "rev-vdW-DF2": 0.19, "optB88-vdW": 0.06, "HSE06-D3(BJ)": 0.06, "ωB97M-V": 0.2, "spread": "0.18 eV (75%)"}, "notes_on_the_results": {"doubts": ["By r²SCAN+rVV10 this form wouldn't be taken up in 100 s at 100 Pa and then stay for a second, between 100 and 300 °C, so the layer may not form.", "At 200 °C, with the inhibitor at 100 Pa and what it gives off at 0.1 Pa, this layer's free energy is about 1.7 eV a cell above that of the clean face, by r²SCAN+rVV10 and a lone molecule's thermal terms. So it would fill only with more of the inhibitor, or less of that gas."]}}}, "precursor_on_a_full_layer": {"Mo(110)": {"note": "These take the layer as given, though r²SCAN+rVV10 doesn't show it to stay at 150 or 250 or 350 °C.", "cell": "1.54 nm², with 214 atoms in the slab and its layer, 2×2 k-points and a cutoff of 510 eV", "whole_molecule": {"held_by": "no bond or hydrogen bond, going by distances", "shortest_distances_Å": {"its Al to an inhibitor's H": 2.73}, "height_of_its_Al_above_the_undisturbed_layer's_highest_heavy_atom_Å": 2.9, "bader_charge_of_the_bound_molecule_e": 0.01, "binding_energy_eV": {"r²SCAN+rVV10": -0.7, "rev-vdW-DF2": -0.62, "optB88-vdW": -0.95, "spread": "0.33 eV (47%)"}, "vibrations": "estimated", "desorption": {"log10_rate_constant_per_second": {"r²SCAN+rVV10": [12.5, "at once", "at once"], "rev-vdW-DF2": ["at once", "at once", "at once"], "optB88-vdW": [9.4, 11.4, 12.6]}}}}, "SiO₂": "It wasn't calculated, since this layer isn't shown to stay at any of these temperatures, by any of the methods."}, "precursor_on_a_layer_with_one_molecule_missing": {"Mo(110)": {"note": "These take the layer as given, though r²SCAN+rVV10 doesn't show it to stay at 150 or 250 or 350 °C.", "cell": "1.54 nm², with 200 atoms in the slab and its layer, 2×2 k-points and a cutoff of 510 eV", "whole_molecule": {"held_by": "no bond or hydrogen bond, going by distances", "shortest_distances_Å": {"its Al to an inhibitor's H": 2.36}, "height_of_its_Al_above_the_undisturbed_layer's_highest_heavy_atom_Å": 2.8, "bader_charge_of_the_bound_molecule_e": 0.01, "binding_energy_eV": {"r²SCAN+rVV10": -0.65, "rev-vdW-DF2": -0.64, "optB88-vdW": -0.99, "spread": "0.35 eV (54%)"}, "vibrations": "estimated", "desorption": {"log10_rate_constant_per_second": {"r²SCAN+rVV10": ["at once", "at once", "at once"], "rev-vdW-DF2": ["at once", "at once", "at once"], "optB88-vdW": [9.0, 11.0, 12.4]}}}, "fastest_reaction_by_r²SCAN+rVV10_at_250_C": {"equation": "Al(iBu)₃ → C₁₂H₂₆Al* + H*, by C–H scission", "doubts": ["Some of these results are doubtful; see the notes after them."], "sort": "scission of one of its C–H bonds", "lengths_at_its_top_Å": {"C–H, parting": 1.62}, "reaction_energy_eV": {"r²SCAN+rVV10": -0.02, "rev-vdW-DF2": 0.29, "optB88-vdW": 0.02, "spread": "0.31 eV"}, "vibrations": "estimated", "log10_prefactor_per_second_at_250_C": 10.7, "notes_on_the_results": {"doubts": ["By r²SCAN+rVV10 at 250 °C its H could return within a second, so its rate holds only if that H is carried off.", "Its saddle wasn't followed down to the reactants and the products."]}}}, "SiO₂": "It wasn't calculated, since this layer isn't shown to stay at any of these temperatures, by any of the methods."}, "comparison": {"about": "These are calculated steps on ideal slabs, and no forecast of whether or where a film grows, even where the methods agree. A rule that we built on such steps called 22 of 50 published cases of selective deposition rightly (44%), where always saying “no selectivity” gets 25. What follows comes from the same states as the rates above. The precursor's uptake is how often an empty site gains it for at least a second. Where the bound molecule stays that long, every collision is assumed to count, less any that a calculated saddle before that state turns back. Otherwise it's the collisions times the chance of its likeliest reaction that leaves its central atom there. It has a range where a product can fall back or carry that atom off, or where the whole molecule, if it ignored its neighbours, would fill most sites but leaves within a second, as the further step that uses that state up takes a second or no time. Where r²SCAN+rVV10 has a by-product leave within that second, its calculated exit is the further step, and gives no range. By our own criterion the inhibitor stays where a lone molecule takes the layer's form within 100 s at 100 Pa, and then can't return to the gas within a second. A form that loses an H to a metal, or an acidic one to a bare metallic nitride's N or a metal's adsorbed O (whose hop to the metal is assumed), stays instead unless it's over 0.2 eV uphill in free energy, with that H adsorbed or gone as H₂ at 0.1 Pa, and always where we lack the H's energy. The layer is then taken to be complete, unless heat removes one of its molecules, or takes one over the top of a scission on a metal (other than a β hydrogen's), within a second, which may only thin it, and the precursor then has no rate. Nor has it where a form that wouldn't last crosses such a top, or loses one of two fragments other than H, sooner than it returns to the gas. Otherwise, where no form stays the surface is taken to be clean, though a few molecules may still break there, and where only another form does, whose layer wasn't calculated, the precursor has no rate. A layer is full by our own cut-off on what a further molecule gains, and a missing molecule's site is as it was before the inhibitor came. Further bonds, cross-links and reactions of a molecule's leftover ligands are left out, and only a few sorts of loss were searched. A form that has given off a by-product is assumed not to return, though on a hydroxylated oxide it might, by taking a neighbouring OH's proton.", "the_inhibitor's_fate": {"Mo(110)": {"r²SCAN+rVV10": ["thins or decomposes", "thins or decomposes", "thins or decomposes"], "rev-vdW-DF2": ["thins or decomposes", "thins or decomposes", "thins or decomposes"], "optB88-vdW": ["thins or decomposes", "thins or decomposes", "thins or decomposes"]}, "SiO₂": {"r²SCAN+rVV10": ["reacts too slowly to stay", "reacts too slowly to stay", "reacts too slowly to stay"], "rev-vdW-DF2": ["reacts too slowly to stay", "reacts too slowly to stay", "reacts too slowly to stay"], "optB88-vdW": ["reacts too slowly to stay", "reacts too slowly to stay", "reacts too slowly to stay"], "HSE06-D3(BJ)": ["reacts too slowly to stay", "reacts too slowly to stay", "reacts too slowly to stay"], "ωB97M-V": ["reacts too slowly to stay", "reacts too slowly to stay", "reacts too slowly to stay"]}}, "log10_of_the_precursor's_uptake_on_Mo(110)_over_that_on_SiO₂": {"without the inhibitor": {"r²SCAN+rVV10": [0.0, 0.0, 0.0], "rev-vdW-DF2": [0.0, 0.0, 0.4], "optB88-vdW": [0.0, 0.0, 0.0], "spread": [0.0, 0.0, 0.4]}}, "at_250_C": {"without the inhibitor": "By r²SCAN+rVV10, on Mo(110) the precursor binds by 3.0 eV and stays, and is assumed to be taken up at every collision, which is an upper limit, as any barrier on its way in is left out. On SiO₂ the precursor is taken up by reacting (O–H* + Al(iBu)₃ → O–Al(iBu)₂* + isobutane), at about 10^4 s⁻¹. Its calculated uptake is within tenfold on the two by all 3 methods. It's over 1 s⁻¹ on both by all 3 methods."}}, "run_times": {"about": "Measured hours of all the calculations that this pair draws on, most of which other records share. A card is a GPU.", "programs": ["dft", "dft", "PET-MAD-S 1.6.0", "dft-python", "simple-dftd3 1.7"], "r²SCAN+rVV10": {"core_hours": 2011.35}, "rev-vdW-DF2": {"core_hours": 272.77}, "optB88-vdW": {"core_hours": 316.88}, "HSE06-D3(BJ)": {"core_hours": 15.3, "card_hours": 0.09}, "ωB97M-V": {"core_hours": 46.47, "card_hours": 0.15}, "searches, and other runs": {"core_hours": 767.85, "card_hours": 0.24}}}